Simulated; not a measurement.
{"material": "amorphous In₀.₈La₀.₂O₁.₅ on monolayer MoTe₂", "family": "amorphous insulators on monolayer channels", "design": {"channel": "MoTe2", "host": "In", "guest": "La", "share": 0.2, "nitrogen": 0}, "what": "one periodic stack of amorphous In₀.₈La₀.₂O₁.₅ and monolayer MoTe₂, with two interfaces", "formula": "In48La12Mo12H8O94Te24", "method": "A stack is periodic, with one perfect trigonal prismatic sheet of 12 formula units between the two faces of a film of the insulator. The film was melted and quenched alone by the learned potential PET-MAD, with every mass set to 25 u, and four hydrogens on each face, which extra anions balance (two H₂O in an oxide). Restraints kept it within 21 Å, the anions apart, and each hydrogen on an anion near its face. That potential, with D3's dispersion, laid the sheet on the film and set the stack's height. Then r²SCAN+rVV10 relaxed its atoms for up to about eight steps at Γ, and r²SCAN at one other k-point lined up the sheet and the film's middle by the potentials at their atoms. The insulator's edges are medians over 6 cells of the glass alone, which PET-MAD quenched and r²SCAN relaxed. They are from PBE0 with 1/ε∞ of exact exchange, in one snapshot of PET-MAD's zero-point and 300 K vibrations. The sheet is cut from the 2H crystal, as r²SCAN+rVV10 relaxes that. Its edges are the free sheet's in HSE06, each moved as spin–orbit coupling moves r²SCAN's. The code is our DFT code, but for the crystal, the spin–orbit shifts and the glass's ε∞, which are VASP's.", "check_against_measurements": {"summary": "This method failed its check, against 20 barriers for holes by photoemission on MoS₂ and WS₂ of one or more layers. A change of insulator was 1.31 eV off (root mean square), where 0.5 was allowed and predicting no change gives 1.28. The values were 1.0 eV off, and the worst, one each of TiO₂ and ZnO, 2.5 eV. Three changes of channel on silica were 0.95 eV off, against 0.57. Six conduction edges by internal photoemission were from 0.4 eV too low to 1.4 eV too high. These figures are from before hydrogen was tethered to the anions in the melt. The channel's gap, which the barrier for electrons subtracts, is unchecked, as are the density, the permittivity and the bonds.", "properties": {}}, "caveats": ["The barriers rest on the dipoles of the film's faces, which the potential and the assumed amount of hydrogen set, and the standard errors leave that out. The potential feels no long-range field, and nothing keeps a film unpolarised. So a stack's barriers are for the film's middle, between faces whose own can differ by 2 eV. An insulator that is grown on a sheet may meet it quite differently, and its screening of the sheet's gap isn't included.", "A stack has a gap if r²SCAN gives it over 0.3 eV at its one k-point. The others are averaged in, and the mean is unsound if they are the majority.", "By our own rule, a cell is partly crystallised if its cations' strongest Bragg peak is over half a perfect crystal's. Glassy ones have 0.15 to 0.4 of it, and some lie between.", "The hybrid's gaps of these glasses can miss those of real films by about 2 eV either way. Silica's is 9.9 eV against a measured 8.9 (Afanas'ev and Stesmans, 2000).", "The quick quench leaves defects in some films, such as molecules of water, or silicon with under four anions."], "this_stack": {"electron_barrier_ev": 0.15, "hole_barrier_ev": 1.656, "r2scan_gap_at_one_k_point_ev": 1.377}, "mean_of_all_stacks": {"electron_barrier_ev": 0.03, "hole_barrier_ev": 1.776, "percent_with_a_gap": 100.0}, "partly_crystallised": false, "strongest_bragg_peak_of_the_cations": 0.438, "closest_pair_across_without_hydrogen": {"atoms": "Te–O", "angstrom": 2.84}, "hydrogens_on_no_anion": 0, "oxygens_with_two_or_more_hydrogens": 0, "quench_ps": 15.0, "structure_from_learned_potential": {"lattice_angstrom": [[12.271, 0.0, 0.0], [-6.135, 10.627, 0.0], [0.0, 0.0, 25.704]], "sites_fractional": [["Mo", 0.1729, 0.6411, 0.0673], ["Te", 0.8409, 0.3064, 0.0002], ["Te", 0.8357, 0.306, 0.1358], ["Mo", 0.3392, 0.9737, 0.0678], ["Te", 0.0061, 0.6409, 0.9976], ["Te", 0.0075, 0.6421, 0.138], ["Mo", 0.1758, 0.14, 0.07], ["Te", 0.8399, 0.8064, 0.9976], ["Te", 0.8394, 0.8064, 0.1384], ["Mo", 0.3409, 0.4731, 0.0668], ["Te", 0.0084, 0.1395, 0.0006], ["Te", 0.0032, 0.1368, 0.1374], ["Mo", 0.5057, 0.807, 0.068], ["Te", 0.1722, 0.4726, 0.9975], ["Te", 0.1753, 0.4742, 0.1361], ["Mo", 0.5081, 0.3071, 0.0683], ["Te", 0.1728, 0.9747, 0.9983], ["Te", 0.1736, 0.9719, 0.139], ["Mo", 0.6743, 0.6403, 0.0679], ["Te", 0.3398, 0.3043, 0.998], ["Te", 0.3436, 0.3095, 0.138], ["Mo", 0.8365, 0.9708, 0.0682], ["Te", 0.5081, 0.6415, 0.9974], ["Te", 0.5066, 0.6395, 0.1363], ["Mo", 0.6701, 0.1365, 0.0672], ["Te", 0.3403, 0.8074, 0.9976], ["Te", 0.3389, 0.8073, 0.1375], ["Mo", 0.8409, 0.4766, 0.0685], ["Te", 0.5065, 0.1403, 0.9975], ["Te", 0.5057, 0.139, 0.1381], ["Mo", 0.0068, 0.8081, 0.0682], ["Te", 0.6747, 0.4734, 0.9989], ["Te", 0.6738, 0.4743, 0.1383], ["Mo", 0.007, 0.3063, 0.0683], ["Te", 0.6727, 0.9725, 0.9972], ["Te", 0.6705, 0.9719, 0.1382], ["In", 0.0293, 0.994, 0.4873], ["In", 0.7857, 0.3579, 0.6192], ["O", 0.9973, 0.4852, 0.3421], ["O", 0.693, 0.6525, 0.25], ["O", 0.4938, 0.822, 0.8305], ["In", 0.1188, 0.7866, 0.4629], ["O", 0.1247, 0.1037, 0.687], ["O", 0.1796, 0.6372, 0.8534], ["O", 0.1248, 0.9824, 0.5564], ["O", 0.1405, 0.5884, 0.753], ["In", 0.217, 0.2911, 0.4313], ["O", 0.7974, 0.6873, 0.5702], ["O", 0.3776, 0.0678, 0.5905], ["In", 0.491, 0.5661, 0.4996], ["In", 0.3338, 0.2816, 0.314], ["In", 0.824, 0.3013, 0.7516], ["O", 0.2232, 0.2814, 0.7644], ["O", 0.8251, 0.6806, 0.6886], ["In", 0.6118, 0.9324, 0.2963], ["O", 0.1705, 0.2541, 0.2541], ["La", 0.5975, 0.3585, 0.419], ["O", 0.2947, 0.9257, 0.4917], ["La", 0.1553, 0.4207, 0.3166], ["In", 0.8159, 0.2415, 0.87], ["O", 0.7473, 0.3198, 0.37], ["In", 0.227, 0.3899, 0.5698], ["La", 0.1571, 0.4098, 0.8057], ["In", 0.5183, 0.6436, 0.26], ["O", 0.4911, 0.4755, 0.6955], ["O", 0.6464, 0.4088, 0.6437], ["O", 0.6667, 0.0392, 0.4779], ["O", 0.6313, 0.1761, 0.6116], ["O", 0.0149, 0.1426, 0.4473], ["O", 0.4154, 0.3688, 0.3936], ["O", 0.3832, 0.7148, 0.6706], ["O", 0.8868, 0.2426, 0.6144], ["O", 0.3205, 0.3808, 0.4985], ["O", 0.6721, 0.5386, 0.356], ["O", 0.3856, 0.3024, 0.614], ["O", 0.1526, 0.7993, 0.2746], ["O", 0.4692, 0.7757, 0.2463], ["In", 0.7775, 0.5577, 0.5179], ["In", 0.828, 0.6964, 0.4026], ["O", 0.656, 0.1377, 0.8281], ["O", 0.4908, 0.3111, 0.8361], ["In", 0.4901, 0.2086, 0.6435], ["O", 0.2844, 0.0725, 0.8139], ["La", 0.6775, 0.9734, 0.7864], ["O", 0.8613, 0.4655, 0.5542], ["O", 0.2971, 0.0945, 0.3141], ["O", 0.9685, 0.3096, 0.2441], ["In", 0.0091, 0.5951, 0.808], ["In", 0.745, 0.8335, 0.5699], ["In", 0.8672, 0.7573, 0.8091], ["O", 0.8576, 0.1419, 0.9196], ["In", 0.2291, 0.884, 0.5769], ["O", 0.9989, 0.2905, 0.7328], ["O", 0.8992, 0.8958, 0.6264], ["In", 0.515, 0.5692, 0.3748], ["O", 0.153, 0.4174, 0.4083], ["In", 0.257, 0.607, 0.4214], ["O", 0.2188, 0.1138, 0.4522], ["In", 0.4824, 0.1288, 0.3026], ["In", 0.9346, 0.4492, 0.4192], ["O", 0.8841, 0.1252, 0.8105], ["O", 0.0218, 0.755, 0.7754], ["In", 0.6878, 0.1473, 0.4117], ["O", 0.3478, 0.4582, 0.865], ["In", 0.6775, 0.4854, 0.28], ["In", 0.3234, 0.7357, 0.7931], ["O", 0.4919, 0.1868, 0.4825], ["O", 0.1026, 0.6074, 0.4573], ["In", 0.3408, 0.0472, 0.4258], ["O", 0.6517, 0.6394, 0.4432], ["O", 0.3946, 0.1801, 0.7112], ["In", 0.4702, 0.7466, 0.5973], ["O", 0.1305, 0.8207, 0.6515], ["O", 0.1494, 0.5831, 0.2532], ["O", 0.101, 0.1908, 0.5548], ["O", 0.3953, 0.4836, 0.3026], ["O", 0.651, 0.9422, 0.5986], ["O", 0.086, 0.4082, 0.5333], ["O", 0.847, 0.2835, 0.457], ["In", 0.0639, 0.0644, 0.6128], ["O", 0.9303, 0.2016, 0.3278], ["O", 0.8406, 0.8832, 0.3843], ["O", 0.364, 0.8231, 0.5706], ["In", 0.6846, 0.5028, 0.7182], ["O", 0.9376, 0.3935, 0.8191], ["O", 0.2001, 0.3683, 0.6503], ["O", 0.0628, 0.7248, 0.5472], ["La", 0.3374, 0.1966, 0.5318], ["O", 0.5098, 0.1397, 0.384], ["O", 0.6839, 0.5953, 0.7875], ["O", 0.1369, 0.2248, 0.8664], ["O", 0.7674, 0.8343, 0.847], ["In", 0.2992, 0.2461, 0.8341], ["In", 0.0625, 0.5562, 0.5498], ["O", 0.8497, 0.9593, 0.5115], ["O", 0.8874, 0.4214, 0.6868], ["O", 0.1938, 0.8836, 0.3906], ["In", 0.7639, 0.8141, 0.6906], ["O", 0.4489, 0.9496, 0.2969], ["La", 0.9094, 0.191, 0.5191], ["O", 0.9633, 0.8081, 0.4597], ["La", 0.4971, 0.1544, 0.787], ["In", 0.3026, 0.2925, 0.6912], ["O", 0.6067, 0.5401, 0.8972], ["O", 0.6078, 0.7466, 0.3311], ["In", 0.3068, 0.7671, 0.2838], ["O", 0.8337, 0.4707, 0.2623], ["In", 0.9967, 0.1186, 0.7437], ["La", 0.5202, 0.0216, 0.5394], ["O", 0.4372, 0.6408, 0.4337], ["O", 0.7786, 0.9573, 0.2595], ["O", 0.3595, 0.5821, 0.7776], ["In", 0.8417, 0.3163, 0.3027], ["In", 0.9611, 0.124, 0.2576], ["O", 0.4083, 0.55, 0.5773], ["O", 0.671, 0.1601, 0.2711], ["O", 0.8185, 0.0056, 0.7033], ["O", 0.8229, 0.5337, 0.4425], ["O", 0.9997, 0.9909, 0.3005], ["O", 0.9282, 0.7374, 0.3282], ["O", 0.6218, 0.7692, 0.7453], ["O", 0.1654, 0.2316, 0.3541], ["O", 0.6147, 0.703, 0.6347], ["O", 0.2793, 0.6444, 0.3435], ["In", 0.1261, 0.923, 0.3221], ["In", 0.0003, 0.6238, 0.2913], ["O", 0.6751, 0.9976, 0.3708], ["O", 0.3026, 0.8569, 0.7434], ["O", 0.9889, 0.9632, 0.7834], ["O", 0.1175, 0.5654, 0.6278], ["O", 0.5778, 0.7591, 0.525], ["O", 0.8719, 0.6058, 0.8538], ["In", 0.041, 0.3875, 0.6628], ["O", 0.6753, 0.1291, 0.722], ["In", 0.5435, 0.4997, 0.6116], ["In", 0.9469, 0.7442, 0.6215], ["O", 0.6943, 0.3706, 0.7677], ["La", 0.5506, 0.6603, 0.8362], ["O", 0.7482, 0.3644, 0.8981], ["In", 0.8071, 0.8198, 0.3015], ["In", 0.7339, 0.0851, 0.6529], ["La", 0.1688, 0.9548, 0.7442], ["In", 0.9717, 0.082, 0.3712], ["O", 0.5139, 0.3105, 0.2841], ["In", 0.2077, 0.7072, 0.685], ["La", 0.6679, 0.8598, 0.4395], ["In", 0.6811, 0.4567, 0.843], ["La", 0.9507, 0.0423, 0.8737], ["In", 0.4619, 0.6259, 0.7084], ["O", 0.5796, 0.464, 0.5308], ["H", 0.1416, 0.5796, 0.2159], ["H", 0.6728, 0.1645, 0.2336], ["H", 0.9748, 0.3495, 0.2111], ["H", 0.1981, 0.2766, 0.2185], ["H", 0.5226, 0.4691, 0.9009], ["H", 0.1941, 0.6695, 0.8883], ["H", 0.8224, 0.4445, 0.9058], ["H", 0.3112, 0.4256, 0.8985]]}, "structure_after_r2scan": {"lattice_angstrom": [[12.271, 0.0, 0.0], [-6.135, 10.627, 0.0], [0.0, 0.0, 25.704]], "sites_fractional": [["Mo", 0.1741, 0.6201, 0.0688], ["Te", 0.8316, 0.2875, 0.9993], ["Te", 0.8234, 0.2835, 0.1397], ["Mo", 0.3145, 0.9403, 0.0687], ["Te", 0.9956, 0.6215, 0.004], ["Te", 0.9968, 0.6226, 0.1348], ["Mo", 0.1772, 0.1193, 0.0714], ["Te", 0.8285, 0.786, 0.9968], ["Te", 0.8297, 0.7867, 0.1427], ["Mo", 0.3196, 0.4412, 0.0683], ["Te", 0.9964, 0.1172, 0.0072], ["Te", 0.992, 0.1153, 0.1348], ["Mo", 0.4947, 0.7995, 0.0696], ["Te", 0.1608, 0.4505, 0.9969], ["Te", 0.1666, 0.4536, 0.1396], ["Mo", 0.4988, 0.2996, 0.0694], ["Te", 0.1615, 0.9552, 0.9968], ["Te", 0.1636, 0.9524, 0.1433], ["Mo", 0.6771, 0.6201, 0.0701], ["Te", 0.3304, 0.2846, 0.9971], ["Te", 0.3349, 0.2893, 0.1413], ["Mo", 0.812, 0.9374, 0.0702], ["Te", 0.499, 0.6223, 0.004], ["Te", 0.4971, 0.6203, 0.1333], ["Mo", 0.6723, 0.1162, 0.0681], ["Te", 0.3286, 0.7862, 0.9966], ["Te", 0.3277, 0.7873, 0.1411], ["Mo", 0.8181, 0.444, 0.0706], ["Te", 0.4952, 0.1195, 0.0029], ["Te", 0.4946, 0.1181, 0.1339], ["Mo", 0.9968, 0.802, 0.0697], ["Te", 0.6656, 0.4542, 0.9977], ["Te", 0.6633, 0.4536, 0.1427], ["Mo", 0.9959, 0.296, 0.0705], ["Te", 0.662, 0.9523, 0.9954], ["Te", 0.6585, 0.9522, 0.1422], ["In", 0.0298, 0.9968, 0.4867], ["In", 0.7897, 0.3636, 0.62], ["O", 0.9971, 0.4875, 0.3422], ["O", 0.6923, 0.6534, 0.2495], ["O", 0.5022, 0.8348, 0.8289], ["In", 0.1187, 0.7897, 0.4631], ["O", 0.1296, 0.1097, 0.6865], ["O", 0.1879, 0.6479, 0.8518], ["O", 0.1276, 0.9881, 0.5556], ["O", 0.1457, 0.5923, 0.7512], ["In", 0.2157, 0.2935, 0.4314], ["O", 0.7975, 0.6909, 0.5698], ["O", 0.3784, 0.0743, 0.5901], ["In", 0.4912, 0.5689, 0.499], ["In", 0.3333, 0.2827, 0.314], ["In", 0.822, 0.3009, 0.7543], ["O", 0.2258, 0.2851, 0.7648], ["O", 0.8272, 0.6851, 0.6881], ["In", 0.6109, 0.9316, 0.2965], ["O", 0.1689, 0.2542, 0.2537], ["La", 0.5974, 0.3612, 0.4183], ["O", 0.297, 0.9279, 0.4911], ["La", 0.1551, 0.422, 0.3158], ["In", 0.8296, 0.2521, 0.8714], ["O", 0.7479, 0.3211, 0.3698], ["In", 0.2285, 0.3959, 0.5708], ["La", 0.1628, 0.4174, 0.805], ["In", 0.5173, 0.6445, 0.2582], ["O", 0.494, 0.4805, 0.6955], ["O", 0.6498, 0.4145, 0.6433], ["O", 0.6623, 0.0387, 0.477], ["O", 0.6343, 0.1825, 0.6097], ["O", 0.0142, 0.1454, 0.4466], ["O", 0.4154, 0.3715, 0.3934], ["O", 0.3843, 0.7178, 0.6696], ["O", 0.8913, 0.2491, 0.6144], ["O", 0.3199, 0.3854, 0.4982], ["O", 0.6721, 0.5424, 0.3554], ["O", 0.3876, 0.3085, 0.614], ["O", 0.1527, 0.8022, 0.2746], ["O", 0.4685, 0.7774, 0.2452], ["In", 0.7778, 0.5611, 0.5176], ["In", 0.8279, 0.6979, 0.4024], ["O", 0.6823, 0.164, 0.821], ["O", 0.497, 0.3159, 0.8376], ["In", 0.4941, 0.2148, 0.6427], ["O", 0.2919, 0.0792, 0.8126], ["La", 0.6866, 0.9813, 0.7854], ["O", 0.8632, 0.4715, 0.5546], ["O", 0.2969, 0.0958, 0.3143], ["O", 0.9708, 0.316, 0.2445], ["In", 0.015, 0.6008, 0.8065], ["In", 0.7465, 0.8376, 0.5697], ["In", 0.8721, 0.7624, 0.8073], ["O", 0.8544, 0.1382, 0.9204], ["In", 0.2304, 0.8896, 0.5764], ["O", 0.0003, 0.2942, 0.7342], ["O", 0.902, 0.9, 0.6257], ["In", 0.514, 0.5718, 0.3738], ["O", 0.1504, 0.4193, 0.4079], ["In", 0.2565, 0.6089, 0.4207], ["O", 0.2182, 0.1164, 0.4516], ["In", 0.4821, 0.1295, 0.3032], ["In", 0.9363, 0.4508, 0.4194], ["O", 0.8937, 0.1308, 0.8121], ["O", 0.0274, 0.76, 0.7734], ["In", 0.6886, 0.1493, 0.4111], ["O", 0.3531, 0.4619, 0.8645], ["In", 0.6775, 0.487, 0.2798], ["In", 0.3303, 0.7438, 0.7913], ["O", 0.492, 0.1925, 0.482], ["O", 0.1032, 0.6109, 0.4568], ["In", 0.3405, 0.0501, 0.4258], ["O", 0.6516, 0.6424, 0.4426], ["O", 0.4002, 0.1874, 0.7109], ["In", 0.4726, 0.7516, 0.5967], ["O", 0.1321, 0.8261, 0.6508], ["O", 0.1483, 0.5863, 0.2522], ["O", 0.1042, 0.1967, 0.5551], ["O", 0.3947, 0.4847, 0.3016], ["O", 0.6548, 0.9477, 0.5973], ["O", 0.09, 0.4151, 0.5321], ["O", 0.8468, 0.285, 0.4577], ["In", 0.0662, 0.0686, 0.6127], ["O", 0.93, 0.2025, 0.3262], ["O", 0.841, 0.8849, 0.3838], ["O", 0.3659, 0.8296, 0.5719], ["In", 0.687, 0.5081, 0.718], ["O", 0.9487, 0.4024, 0.8198], ["O", 0.2024, 0.3753, 0.6514], ["O", 0.0639, 0.7295, 0.5469], ["La", 0.3385, 0.2027, 0.5316], ["O", 0.5103, 0.1411, 0.3844], ["O", 0.6881, 0.6021, 0.7872], ["O", 0.1424, 0.2244, 0.8685], ["O", 0.773, 0.8412, 0.846], ["In", 0.3053, 0.2524, 0.8344], ["In", 0.0635, 0.5608, 0.5497], ["O", 0.8515, 0.9639, 0.5114], ["O", 0.8866, 0.4223, 0.6889], ["O", 0.1917, 0.8871, 0.3909], ["In", 0.7693, 0.8213, 0.6906], ["O", 0.4487, 0.9496, 0.2989], ["La", 0.9132, 0.1966, 0.5198], ["O", 0.9622, 0.8098, 0.4597], ["La", 0.5035, 0.1636, 0.786], ["In", 0.3055, 0.2984, 0.6911], ["O", 0.6131, 0.5483, 0.8973], ["O", 0.6071, 0.7485, 0.3297], ["In", 0.3064, 0.7689, 0.283], ["O", 0.8341, 0.4728, 0.2621], ["In", 0.0032, 0.1248, 0.744], ["La", 0.5218, 0.0272, 0.5394], ["O", 0.4365, 0.6432, 0.4329], ["O", 0.7778, 0.9586, 0.2589], ["O", 0.3667, 0.591, 0.7774], ["In", 0.8416, 0.318, 0.3023], ["In", 0.9607, 0.125, 0.2557], ["O", 0.4106, 0.5549, 0.5773], ["O", 0.6693, 0.1625, 0.2709], ["O", 0.8248, 0.0131, 0.7028], ["O", 0.8232, 0.5351, 0.4422], ["O", 0.9993, 0.9923, 0.2995], ["O", 0.9279, 0.7388, 0.3282], ["O", 0.6267, 0.7765, 0.7449], ["O", 0.1652, 0.234, 0.3541], ["O", 0.6169, 0.7088, 0.635], ["O", 0.2798, 0.6463, 0.3428], ["In", 0.125, 0.9251, 0.322], ["In", 0.0001, 0.6258, 0.2915], ["O", 0.6792, 0.001, 0.3702], ["O", 0.307, 0.8631, 0.7413], ["O", 0.9919, 0.9654, 0.782], ["O", 0.1155, 0.5695, 0.6279], ["O", 0.5787, 0.7619, 0.5245], ["O", 0.8784, 0.6136, 0.8524], ["In", 0.0432, 0.3948, 0.6655], ["O", 0.6741, 0.1305, 0.7198], ["In", 0.5467, 0.5053, 0.6114], ["In", 0.9478, 0.7472, 0.621], ["O", 0.698, 0.3788, 0.7679], ["La", 0.5566, 0.6679, 0.8357], ["O", 0.7601, 0.3746, 0.8978], ["In", 0.8064, 0.8211, 0.3012], ["In", 0.737, 0.0902, 0.6519], ["La", 0.1739, 0.9604, 0.7436], ["In", 0.9709, 0.084, 0.3703], ["O", 0.514, 0.3119, 0.2849], ["In", 0.2105, 0.7131, 0.6837], ["La", 0.6686, 0.8623, 0.4393], ["In", 0.6872, 0.4639, 0.8434], ["La", 0.9543, 0.0447, 0.8751], ["In", 0.467, 0.6328, 0.7076], ["O", 0.58, 0.4669, 0.5305], ["H", 0.1389, 0.5888, 0.2151], ["H", 0.6694, 0.1693, 0.2334], ["H", 0.986, 0.3678, 0.2141], ["H", 0.1971, 0.2842, 0.2187], ["H", 0.528, 0.4782, 0.9006], ["H", 0.204, 0.6835, 0.8863], ["H", 0.8353, 0.4559, 0.9034], ["H", 0.3156, 0.4289, 0.898]]}, "definitions": "The barrier for holes is the channel's valence edge less the insulator's, and that for electrons is the insulator's conduction edge less the channel's. By our own rule, the glass's valence edge passes over one filled level for every 20 anions, which in oxides usually puts it 0.2 to 0.7 eV under the highest, and with nitrogen can put it further. Its conduction edge passes over up to as many empty levels that are spread over fewer than ten atoms.", "run_times": ["r²SCAN and HSE06 on the channel in our DFT code, 2 runs (3 to 12 atoms): 17 to 235 s each on 16 vCPUs (AMD EPYC, Intel Xeon).", "melt, quench and vibrations of the glass with PET-MAD, 6 runs (110 atoms): 834 to 1,153 s each on 4 vCPUs (Intel Xeon).", "r²SCAN relaxation of the glass in our DFT code, 6 runs (110 atoms): 163 to 472 s each on 16 vCPUs (AMD EPYC, Intel Xeon).", "levels of the glass in our DFT code, once with HSE06 and twice with dielectric-dependent PBE0, 6 runs (110 atoms): 335 to 518 s each on 16 vCPUs (AMD EPYC).", "melt and quench of the film with PET-MAD, 16 runs (162 atoms): 1,438 to 3,337 s each on 4 vCPUs (AMD EPYC, Intel Xeon).", "relaxation of the sheet on the film with PET-MAD and D3, 16 runs (198 atoms): 345 to 1,039 s each on 4 vCPUs (AMD EPYC, Intel Xeon).", "r²SCAN+rVV10 relaxation of the stack in our DFT code, 16 runs (198 atoms): 108 to 291 s each on 16 vCPUs (AMD EPYC, Intel Xeon)."]}